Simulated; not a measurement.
{"formula": "Cs2MnNp2S6", "space_group": "C2/m", "property": "electric field gradients and quadrupole couplings", "method": {"name": "r²SCAN+rVV10", "program": "dft", "known_error": "In our tests on 74 crystals, none a known magnet or with a U, 83 quadrupole couplings lay typically 10% from the measured ones, but small ones can be far off, and in four salts with nearly degenerate d orbitals Fe's Mössbauer splittings were mostly 1.6 to 3 times too large."}, "notes": ["The gradients are for atoms at rest. Vzz is the tensor's principal value of largest size. A coupling is the size of eQVzz/h, for the isotope's tabulated quadrupole moment Q (Stone, IAEA, INDC(NDS)-0833, 2021). A site's number counts its element's sites in the structure's order.", "Spin–orbit coupling is left out, which can move the gradients at and beside Np. In our tests it moved some heavy elements' by next to nothing, and Bi's in Bi₂Se₃ by over half.", "The gradients are those of the magnetic state, whose order, uneven filling of the orbitals or slight distortion can give a site a gradient or an asymmetry that the structure's symmetry forbids. Where it makes a site's atoms differ, the largest is given. An NQR line leaves out the hyperfine field of that order, which would split it.", "The remaining notes are on the crystal's structure and ground state.", "A partly filled 5f shell has several states in r²SCAN, and a calculation can end in one that is up to 0.1 eV per atom above the lowest, with another gap and another ranking of the magnetic orders.", "The ground state's moments on neptunium are the spins alone, without the orbital moments that spin–orbit coupling brings. The real moments on neptunium, and their order, may be quite different, or they may vanish.", "r²SCAN puts the filled 5f levels of neptunium too high and the empty ones too low, so the real gap may be much wider than r²SCAN's.", "r²SCAN+rVV10 can choose the wrong magnetic order, or give one to a crystal that really has none."], "structure": {"cell": {"a": 6.829, "b": 11.789, "c": 8.464, "beta": 105.22}, "sites": [["Cs", "4g", 0, 0.1648, 0], ["Mn", "2c", 0, 0, 0.5], ["Np", "4h", 0, 0.3335, 0.5], ["S", "4i", 0.2698, 0, 0.325], ["S", "8j", 0.2231, 0.165, 0.6765]], "relaxed_in": "r²SCAN+rVV10", "starting_structure": "a calculated one from the Alexandria database"}, "values": {"sites": {"Cs": {"Vzz_1e21_V_per_m2": -14.5, "asymmetry": 0.03, "isotope": "133Cs", "quadrupole_coupling_size_MHz": 1.2, "highest_NQR_line_MHz": 0.257}, "Mn": {"Vzz_1e21_V_per_m2": 1.11, "asymmetry": 0.55, "Vzz_axis": "at 68° to its shortest bond (to S)", "isotope": "55Mn", "quadrupole_coupling_size_MHz": 8.9, "highest_NQR_line_MHz": 2.53}, "Np": {"Vzz_1e21_V_per_m2": null}, "S1": {"Vzz_1e21_V_per_m2": 2.1, "asymmetry": 0.12, "isotope": "33S", "quadrupole_coupling_size_MHz": 3.52, "highest_NQR_line_MHz": 1.77}, "S2": {"Vzz_1e21_V_per_m2": 2.02, "asymmetry": 0.07, "isotope": "33S", "quadrupole_coupling_size_MHz": 3.39, "highest_NQR_line_MHz": 1.7}}}, "ground_state": {"method": "r²SCAN+rVV10", "program": "dft", "energy_above_hull_meV_per_atom": 21, "magnetic_order": "antiferromagnetic"}, "notes_on_the_results": {"notes": ["In 10²¹ V/m², Vzz comes out as +16.7 (asymmetry 0.05) at Np. That isn't given as a value, since the f shell may be partly filled, and this calculation can't be relied on for which of its orbitals are filled.", "By Löwdin's projections, Mn's d orbitals hold 5.31 electrons, and dxy + dx²−y² − (dxz + dyz)/2 − dz² is +0.03, with z along the axis of Vzz. These counts move charge from anions to cations, so they compare only between sites with like neighbours, and to about 0.03 electron. A positive imbalance makes Vzz more positive, but uneven p orbitals, which aren't counted, often outweigh it."]}, "run_times": {"this_property": ["r²SCAN+rVV10 single point with electric field gradients (22 atoms, 72 k-points, spin-polarised): 4.4 min on 16 vCPUs (AMD EPYC).", "r²SCAN+rVV10 single point (22 atoms, 72 k-points, spin-polarised): 11 min on 16 vCPUs (Intel Xeon).", "Together these used 4.1 vCPU-hours."]}}